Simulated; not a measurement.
{"formula": "MoN", "space_group": "P6_3/mmc", "property": "a calculation that gave no result", "of": {"calculation": "a search for hops in a learned potential", "settings": {"ion": "N", "by": "interstitial"}}, "method": {"name": "a search for hops in a learned potential, for the crystal as relaxed in r²SCAN", "program": "UPET 0.3.1, and the DFT code"}, "caution": "Some of these results are doubtful; see the notes after them.", "structure": {"cell": {"a": 2.846, "c": 11.391}, "sites": [["Mo", "2a", 0, 0, 0], ["Mo", "2b", 0, 0, 0.25], ["N", "4f", "1/3", "2/3", 0.1301]], "relaxed_in": "r²SCAN", "starting_structure": "a calculated one from the Materials Project"}, "ground_state": {"method": "r²SCAN", "program": "dft", "energy_above_hull_meV_per_atom": 47, "magnetic_order": "none"}, "notes_on_the_results": {"notes": ["No barrier is given for interstitial N, since the search in the learned potential failed to reach the saddle of a hop that may decide the barrier, and a second search, in PET-OMat, gave no sound path either. So DFT had no sound path to calculate. The search ran in the learned potential PET-MAD, in a supercell of 72 atoms that repeats every 8.5 Å, with the crystal's lattice held. The interstitial and its saddles were then relaxed again in a cell of 216 atoms (14.2 Å), whose energies are given. The interstitial can rest in several forms. Form A is at (0.33, 0.67, 0.06), with 3 Mo at 1.98 Å and 1 N at 1.32 Å. Form B, which is 1.91 eV higher, is at (0.07, 0.47, 0.13), with 4 Mo at 2.01 to 2.21 Å and 1 N at 1.31 Å. Form C, which is 2.36 eV higher, is at (0.67, 0.33, 0.25), with 3 Mo at 1.79 Å and 6 N at 2.35 Å. Form D, which is 2.77 eV higher, is at (0.52, 0.26, 0.06), with 4 Mo at 1.86 to 2.08 Å and 4 N at 2.06 to 2.39 Å. Energies are counted from the interstitial's lowest form. The interstitial's lowest hops are one from form B to form B, of 0.67 Å, with its saddle at 2.06 eV; one from form C to form D, in which 2 atoms move together, by 2.23 and 2.13 Å, at 2.78 eV. Of 28 candidate hops, 2 were followed to a saddle. As the potential relaxes them, without DFT, the hops that it followed to a saddle cross the crystal in the ab plane at 2.78 eV, which is at best an upper limit. That figure doesn't count as a value. Halfway along, and roughly relaxed by the potential in the smaller cell, one hop whose saddle wasn't reached lies at 2.23 eV. The search broke down there, so that is no result. Every barrier, place, length and energy here, but the perfect crystal's, comes from structures that the learned potential relaxed and DFT didn't. Fixed settings of the search for hops, unless a run says otherwise: BFGS relaxes the defect's forms to 0.015 eV/Å or for 150 steps, whichever comes first. A band starts with 5 to 9 images between its ends, and has springs of 1 eV/Å² and the improved tangent. FIRE moves it to 0.3 eV/Å or for 25 steps, and then, with its top image climbing and looser limits for the others, to 0.04 eV/Å or for 80 steps. A band that passes a resting place is split there. A top image that hasn't settled is then moved on its own, by BFGS. A hop is given up if its ends relax to other places, if over 0.12 eV/Å is left on its top image, or if an atom jumps over 2.2 Å between images. In a larger cell BFGS relaxes each form and saddle to 0.01 eV/Å or for 110 steps, with a saddle kept from moving along its band. Any band still running 120 minutes into the search is stopped, and so is any relaxation at 180 minutes. Within one search, any second potential only recalculates the energies, with no atom moved, and its figures aren't given here.", "In hindsight, the atoms don't move in step in the hop whose moves are 2.23 and 2.13 Å, though they're said to move together. At the top of its path, at least one of them has under a third of the fastest one's pace, for the length of its move.", "The remaining notes are on the crystal's structure and ground state.", "Another structure of this formula, a measured one (COD 1532798) in space group P6_3mc, lies 14 meV per atom below the crystal."]}, "run_times": {"this_calculation": ["The learned potential PET-MAD, relaxations and nudged elastic bands for an interstitial's hops (73 atoms, at least 2 paths, minima and saddles relaxed again with 217 atoms): 2.0 h on 16 vCPUs (AMD EPYC).", "The learned potential PET-OMat, relaxations and nudged elastic bands for an interstitial's hops (73 atoms, at least 3 paths, minima and saddles relaxed again with 217 atoms): 77 min on 16 vCPUs (Intel Xeon).", "Together these used 52 vCPU-hours."]}}